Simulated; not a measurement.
{"formula": "TiAuGa", "space_group": "Immm", "property": "orbital make-up of the electronic states", "method": {"name": "r²SCAN, with Löwdin's projections of the states", "program": "our DFT code", "known_error": "In our tests on 61 crystals, our DFT code and VASP agreed within 0.05 eV on a centre and 1 point on a share nine times in ten, but another choice of orbitals often changes a share by 10 to 60% of itself, and typically moves a centre by 0.1 eV, or by 0.3 for an early metal's d and 0.7 for a metal's p."}, "notes": ["Our DFT code projects the states on free atoms' orbitals, made orthogonal by Löwdin's method, and our own script averages over energy, so counts and shares are approximate.", "A shell's centre is the mean energy of the middle 80% of its filled states, over all its element's atoms, and its marks are the means around their 10% and 90% points. Its count includes its share of the bonds, so a formally empty shell has one too.", "Energies are from the Fermi level, and states are counted down to −12 eV, or −17 for Ti 3d, Ga 4s and Ga 4p. A shell may have gaps between its marks, so its centre is a mean and needn't be a level. Weight in a distant band can pull a mark far out, and the centre too.", "Densities of states are of both spins, and are converged to about 5%, except beside narrow peaks and in dips. Those at the Fermi level are averaged over about 0.1 eV, so beside a steep edge they take in its tail.", "The rest of the states lies in shells that aren't named, such as most elements' outer s, or in no orbital, as between the atoms. Most metals' empty p shells aren't projected on, so their neighbours' counts and shares take in part of that weight.", "These states are calculated without spin–orbit coupling, which would split Au 5d.", "The remaining notes are on the crystal's structure and ground state.", "r²SCAN can give a metal moments that are too large, or that the real one lacks, and can choose the wrong order."], "caution": "The crystal's structure or ground state is in some doubt; see the notes after the results.", "structure": {"cell": {"a": 4.372, "b": 5.833, "c": 7.697}, "sites": [["Ti", "4g", 0, 0.2547, 0], ["Au", "4i", 0, 0, 0.326], ["Ga", "4j", 0.5, 0, 0.1618]], "relaxed_in": "r²SCAN", "starting_structure": "a calculated one from the Alexandria database"}, "values": {"filled_shells": {"Ti 3d": {"electrons_per_atom": 2.9, "centre_eV": -1.85, "lower_mark_eV": -5.8, "upper_mark_eV": -0.3}, "Au 5d": {"electrons_per_atom": 9.5, "centre_eV": -5.66, "lower_mark_eV": -7.0, "upper_mark_eV": -4.0}, "Ga 4s": {"electrons_per_atom": 1.2, "centre_eV": -7.4, "lower_mark_eV": -9.9, "upper_mark_eV": -2.6}, "Ga 4p": {"electrons_per_atom": 2.6, "centre_eV": -3.79, "lower_mark_eV": -7.7, "upper_mark_eV": -1.0}}, "states_at_the_fermi_level_per_eV_per_atom": 0.45, "mean_states_per_eV_per_atom_in_ranges_from_the_fermi_level": {"−1.5 to 0 eV": 0.52, "−0.3 to 0 eV": 0.5, "0 to 0.3 eV": 0.56, "0 to 1.5 eV": 0.94}, "shares_at_the_fermi_level_percent": {"Ti 3d": 72, "Ga 4p": 12, "Au 5d": 6, "Ga 4s": 1, "the rest": 8}, "states_at_the_fermi_level_per_eV_per_atom_of_its_element": {"Ti 3d": 0.98, "Au 5d": 0.086, "Ga 4s": 0.014, "Ga 4p": 0.16}}, "ground_state": {"method": "r²SCAN", "program": "our DFT code", "energy_above_hull_meV_per_atom": 31, "magnetic_order": "antiferromagnetic"}, "notes_on_the_results": {"notes": ["Within 1.5 eV of the Fermi level the density of states, per eV and atom and averaged over about 0.1 eV, is highest (1.30) at +1.35 eV. Within 1.5 eV of the Fermi level it is lowest (0.41) at −0.30 eV.", "The remaining notes are on the crystal's structure and ground state.", "The crystal lies 31 meV per atom above another structure of this formula, one from our own calculations in space group P6_3mc.", "In its magnetic order, a distortion strains the crystal by up to 0.2% and shifts atoms by up to 0.01 Å, which is averaged out in the structure that is given."]}, "run_times": {"this_property": ["Our DFT code, r²SCAN single point with density of states (12 atoms, 8×8×8 k-mesh, 14×14×14 k-mesh for the density of states, spin-polarised): 3.0 min on 16 vCPUs (Intel Xeon)."]}}